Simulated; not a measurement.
{"formula": "Y5Co2Pd", "space_group": "I4/mcm", "property": "magnetic moments under pressure", "method": {"name": "r²SCAN, from cells of slightly less and more volume with the shape and atoms relaxed, at 0 K", "program": "dft", "known_error": "In our tests of r²SCAN on three strongly magnetic metals, the net moment's fall with pressure was within 12% of the measured one in two of them, but three times too small in YFe₂, and in 29 crystals whose d ln m/d ln V was 1 or more, another meta-GGA found no magnetic order in half, and typically differed by a factor of two in the rest."}, "notes": ["The remaining notes are on the crystal's structure and ground state.", "r²SCAN puts the magnetic metals Cr, Fe and Co too low in energy beside many of their compounds, so one that has been made can seem unstable, most of all where that element is among its competing phases.", "r²SCAN can give a metal moments that are too large, or that the real one lacks, and can choose the wrong order."], "caution": "The crystal's structure or ground state is in some doubt; see the notes after the results.", "values": {"log_moment_slope_with_log_volume": 2.56, "hydrostatic_bulk_modulus_GPa": 65.1}, "structure": {"cell": {"a": 7.211, "c": 14.474}, "sites": [["Y", "4c", 0, 0, 0], ["Y", "16l", 0.1752, 0.6752, 0.1409], ["Co", "8h", 0.392, 0.892, 0], ["Pd", "4a", 0, 0, 0.25]], "relaxed_in": "r²SCAN", "starting_structure": "a calculated one from the Alexandria database"}, "ground_state": {"method": "r²SCAN", "program": "dft", "energy_above_hull_meV_per_atom": 36, "magnetic_order": "antiferromagnetic"}, "notes_on_the_results": {"notes": ["With 2% less and more volume (steps of 0.02 in ln V), and the shape and atoms relaxed, in the same magnetic order, the pressure changes by +1.35 and −1.25 GPa, which is a bulk modulus of 65.1 GPa. Each 1% of volume changes a by 0.29% and c by 0.42%.", "The integral of the spin density's size, which is 0.54 μB per atom, changes by −5.24% when squeezed and by +4.99% when stretched, so d ln m/d ln V is 2.56.", "The remaining notes are on the crystal's structure and ground state.", "In its magnetic order, a distortion strains the crystal by up to 0.6%, which is averaged out in the structure that is given."]}, "run_times": {"this_property": ["r²SCAN relaxation in a fixed cell, 8 runs (32 atoms, 128 k-points, spin-polarised): from 3.7 min (2 steps) to 11 min (3 steps) on 16 vCPUs (Intel Xeon), summing to 46 min."]}}